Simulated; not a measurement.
{"formula": "Tb6NiBr10", "space_group": "P-1", "property": "Bader charges", "method": {"name": "r²SCAN+rVV10, with Bader's analysis of the density", "program": "our DFT code", "known_error": "In our tests on ten compounds of lanthanides with 4f in the core, our DFT code's charge on the lanthanide was 0.03 to 0.08 e higher than VASP's, and no other element's differed by more."}, "notes": ["Sites are numbered by element in the order of the structure's list, and are given only where an element's atoms differ by 0.05 e or more.", "A Bader charge is not an oxidation state: in a salt it's usually smaller, and in an alloy it also counts how the atoms share the space.", "Our own script averages the atoms' charges, and gives any maximum of the density on a bond between two like atoms of a non-metal or metalloid to those atoms.", "The remaining notes are on the crystal's structure and ground state.", "Tb is calculated as trivalent, with its 4f electrons held in the core, so their moment and levels are left out. Its PAW file is pslibrary's, regenerated with an added f projector that was set by agreement with VASP."], "caution": "The crystal's structure or ground state is in some doubt; see the notes after the results.", "structure": {"cell": {"a": 7.196, "b": 8.998, "c": 8.997, "alpha": 108.64, "beta": 97.29, "gamma": 106.09}, "sites": [["Tb", "2i", 0.0248, 0.6997, 0.9051], ["Tb", "2i", 0.1212, 0.0412, 0.7513], ["Tb", "2i", 0.3643, 0.1383, 0.1795], ["Ni", "1a", 0, 0, 0], ["Br", "2i", 0.0888, 0.3703, 0.8192], ["Br", "2i", 0.2033, 0.7304, 0.6392], ["Br", "2i", 0.2676, 0.0856, 0.4646], ["Br", "2i", 0.3705, 0.4686, 0.2772], ["Br", "2i", 0.4492, 0.8168, 0.0885]], "relaxed_in": "r²SCAN+rVV10", "starting_structure": "a calculated one from the Materials Project"}, "values": {"mean_charges_e": {"Tb": 1.67, "Ni": -2.65, "Br": -0.74}, "charges_of_unlike_sites_e": {"Br1": -0.75, "Br2": -0.73, "Br3": -0.74, "Br4": -0.7, "Br5": -0.77}, "mean_basin_volumes_Å3": {"Tb": 18.0, "Ni": 29.2, "Br": 37.4}}, "ground_state": {"method": "r²SCAN+rVV10", "program": "our DFT code", "energy_above_hull_meV_per_atom": 0, "magnetic_order_without_4f_moments": "none"}, "notes_on_the_results": {"notes": ["The remaining notes are on the crystal's structure and ground state.", "At its size, the gap in r²SCAN+rVV10 is typically 20 to 40% too narrow, by our tests, and can be under half the real one."]}, "run_times": {"this_property": ["Our DFT code, r²SCAN+rVV10 single point with Bader charges (17 atoms, 96 k-points): 39 s on 16 vCPUs (AMD EPYC)."]}}